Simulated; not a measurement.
{"formula": "LiEuNiF6", "space_group": "P-31c", "property": "effective masses", "method": {"name": "r²SCAN+U without spin–orbit coupling or phonons, as the bare bands' conductivity masses, averaged over each edge's carriers at 300 K", "program": "The DFT code and BoltzTraP2 26.3.1"}, "notes": ["A carrier's mass is the harmonic mean over directions.", "The distance to the next band is the least at one k-point, among the states within 0.1 eV of the edge.", "The masses are averaged over magnetic domains.", "Spin–orbit coupling on its heavy atoms can change the masses markedly.", "The moments are held in their order, which a real crystal may have lost at 300 K. Another order, even of nearly the same energy, can halve or double a heavy mass.", "Values are capped at 50 mₑ. A heavier mass is only rough, and the interpolation's noise can make it far too light.", "These masses can depend strongly on the U, and with the same U two codes differed by a quarter in one of our tests. Real carriers in such a crystal may hop as small polarons, which are left out.", "The remaining notes are on the crystal's structure and ground state.", "r²SCAN puts Eu's filled 4f levels too high, which narrows the gap of a compound of divalent Eu or closes it, and its volume can be 5% too small. It also binds trivalent Eu too weakly, by about 0.6 eV for each Eu atom beyond its usual error, in our test against measurement.", "Beside the open 4f shell of trivalent Ce, Eu or Yb, the gap in r²SCAN+U usually opens at the 4f levels, and was 4 to 8 times too narrow in our tests on five oxides.", "r²SCAN+U can choose the wrong magnetic order, or give one to a crystal that really has none."], "caution": "Some of these results are doubtful; see the notes after them.", "values": {"electron_mass_mₑ": "over 50", "electron_masses_by_direction_mₑ": {"in the ab plane": "over 50", "along c": "over 50"}, "electron_density_of_states_mass_mₑ": 32, "effective_density_of_conduction_states_at_300_K_per_cm3": 4.6e+21, "distance_to_the_next_conduction_band_of_its_spin_eV": 0.0, "hole_mass_mₑ": 14, "hole_masses_by_direction_mₑ": {"in the ab plane": 15, "along c": 13}, "hole_density_of_states_mass_mₑ": 14, "effective_density_of_valence_states_at_300_K_per_cm3": 1.4e+21, "distance_to_the_next_valence_band_of_its_spin_eV": 0.0}, "structure": {"cell": {"a": 5.109, "c": 9.942}, "sites": [["Li", "2c", "1/3", "2/3", 0.25], ["Eu", "2b", 0, 0, 0], ["Ni", "2d", "2/3", "1/3", 0.25], ["F", "12i", 0.0024, 0.3523, 0.6371]], "relaxed_in": "r²SCAN+U (U = 2.4 eV on Ni)", "starting_structure": "a calculated one from the Open Quantum Materials Database"}, "ground_state": {"method": "r²SCAN+U", "program": "dft", "energy_above_hull_meV_per_atom": 41, "magnetic_order": "antiferromagnetic", "kind_of_order_is_decided_in_this_method": false}, "notes_on_the_results": {"notes": ["Electrons: 170 mₑ in the ab plane and 100 along c, with a harmonic mean of 140. Their density-of-states mass, with all bands and valleys, is 32.1 mₑ. At the edge's own wavevector, the next band of its spin lies 0.04 eV higher. Among the states within 0.1 eV of the edge, that vertical distance falls to zero.", "The gap of these bands, 0.81 eV, is well under HSE06's, 3.39, but HSE06 can overstate the gaps of such compounds, so either may be the nearer.", "The magnetic cell is twice as large as the crystal's primitive cell. That folds the bands, so the next band can be the same one, brought from another wavevector.", "The remaining notes are on the crystal's structure and ground state.", "Its Eu has a moment of about 6 μB, which marks it as trivalent, or nearly so. The real trivalent ion has no moment in its ground state, since its orbital moment, which is left out here, cancels its spin. r²SCAN+U also puts its one empty majority-spin 4f level at or just above the Fermi level, which closes any real gap or makes it far too narrow.", "The magnetic order is undecided, since the lowest states are too close to rank with confidence.", "In its magnetic order, a distortion strains the crystal by up to 1.1% and shifts atoms by up to 0.02 Å, which is averaged out in the structure that is given."], "on_the_method": {"known_error": "We have no test on magnets or on bands as narrow as its electrons' and holes', whose masses depend strongly on the functional and the U, and whose real carriers often hop as small polarons."}}, "run_times": {"this_property": ["r²SCAN+U single point with band energies, 8 runs (36 atoms, 90 k-points, spin-polarised): from 32 s (bands at 13 k-points) to 3.5 min (bands at 199 k-points) on 16 vCPUs, summing to 15 min.", "BoltzTraP2, band interpolation and Boltzmann transport (36 atoms, 32 bands, 210 irreducible k-points): 11 s on 4 vCPUs (AMD EPYC).", "Together these used 4.0 vCPU-hours."]}}